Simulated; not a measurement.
{"formula": "C16H10N2OS", "space_group": "P-1", "property": "Bader charges", "method": {"name": "r²SCAN+rVV10, with Bader's analysis of the density", "program": "our DFT code", "known_error": "In our tests on over 100 crystals, our DFT code's and VASP's mean charges of an element differed by 0.01 e in the median, and by about 0.3 e at most, in perchlorates, where our DFT code's match a calculation with all the electrons."}, "notes": ["Sites are numbered by element in the order of the structure's list, and are given only where an element's atoms differ by 0.05 e or more.", "A Bader charge is not an oxidation state: in a salt it's usually smaller, and in an alloy it also counts how the atoms share the space.", "Our own script averages the atoms' charges, and gives any maximum of the density on a bond between two like atoms of a non-metal or metalloid to those atoms."], "caution": "The crystal's structure or ground state is in some doubt; see the notes after the results.", "structure": {"cell": {"a": 6.679, "b": 8.544, "c": 11.229, "alpha": 99.07, "beta": 92.99, "gamma": 90.78}, "sites": [["C", "2i", 0.0187, 0.2015, 0.4662], ["C", "2i", 0.02, 0.9914, 0.1848], ["C", "2i", 0.0302, 0.7736, 0.6516], ["C", "2i", 0.0758, 0.7121, 0.4382], ["C", "2i", 0.076, 0.1377, 0.2462], ["C", "2i", 0.1356, 0.9031, 0.0893], ["C", "2i", 0.1574, 0.1016, 0.7969], ["C", "2i", 0.1681, 0.2511, 0.8713], ["C", "2i", 0.1717, 0.6617, 0.6732], ["C", "2i", 0.2175, 0.6006, 0.4596], ["C", "2i", 0.244, 0.2244, 0.2185], ["C", "2i", 0.2655, 0.5759, 0.577], ["C", "2i", 0.3125, 0.0615, 0.719], ["C", "2i", 0.3249, 0.3584, 0.8686], ["C", "2i", 0.469, 0.1688, 0.7155], ["C", "2i", 0.4754, 0.316, 0.7895], ["H", "2i", 0.035, 0.7293, 0.3465], ["H", "2i", 0.1309, 0.1157, 0.4828], ["H", "2i", 0.2105, 0.6439, 0.7649], ["H", "2i", 0.2867, 0.53, 0.3846], ["H", "2i", 0.3123, 0.947, 0.6623], ["H", "2i", 0.3313, 0.4724, 0.9269], ["H", "2i", 0.3737, 0.4878, 0.5942], ["H", "2i", 0.4022, 0.6005, 0.2128], ["H", "2i", 0.4119, 0.863, 0.3452], ["H", "2i", 0.4939, 0.8852, 0.9383], ["O", "2i", 0.3677, 0.84, 0.9609], ["N", "2i", 0.2972, 0.9533, 0.0486], ["N", "2i", 0.3732, 0.3111, 0.2049], ["S", "2i", 0.0325, 0.7137, 0.0343]], "relaxed_in": "r²SCAN+rVV10", "starting_structure": "a measured one from the Crystallography Open Database"}, "values": {"mean_charges_e": {"C": 0.07, "H": 0.12, "O": -0.75, "N": -0.95, "S": 0.22}, "charges_of_unlike_sites_e": {"C1": -0.04, "C2": 0.04, "C3": -0.02, "C4": -0.04, "C5": 0.13, "C6": 0.55, "C7": 0.01, "C8": -0.21, "C9": -0.02, "C10": -0.04, "C11": 0.92, "C12": -0.02, "C13": -0.02, "C14": 0.01, "C15": -0.02, "C16": -0.02, "H1": 0.05, "H2": 0.05, "H3": 0.08, "H4": 0.06, "H5": 0.08, "H6": 0.08, "H7": 0.06, "H8": 0.09, "H9": 0.05, "H10": 0.63, "N1": -0.64, "N2": -1.27}, "mean_basin_volumes_Å3": {"C": 10.5, "H": 6.2, "O": 14.8, "N": 17.1, "S": 25.5}}, "ground_state": {"method": "r²SCAN+rVV10", "program": "our DFT code", "energy_above_hull_meV_per_atom": 316, "magnetic_order": "none"}, "notes_on_the_results": {"notes": ["The basins leave out 4% of the cell, where the density is under 0.001 electrons per bohr³.", "The remaining notes are on the crystal's structure and ground state.", "In our tests on crystals of molecules, so narrow a gap in r²SCAN+rVV10 was typically 25 to 40% narrower than HSE06's, which may itself be too narrow."]}, "run_times": {"this_property": ["Our DFT code, r²SCAN+rVV10 single point with Bader charges (60 atoms, 72 k-points): 27 s on 16 vCPUs (AMD EPYC)."]}}